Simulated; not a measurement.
{"material": "amorphous SiO₂/largely crystalline HfO₂ with an oxide layer of 75% La and 25% Dy", "family": "dipole layers between amorphous silica and largely crystalline hafnia", "design": {"dopant": "La", "codopant": "Dy", "share": 25}, "added_cations_1e14_per_cm2": {"Dy": 1.81, "La": 5.44}, "method": "Learned potentials made this structure. NEP89 quenched the two films, and PET-MAD relaxed them, and then, with every mass set to 25 u, melted the middle of the stack at 5000 K, held it at 3200 K for 4.5 ps, cooled it to 1400 K in 9 ps and then to 100 K, and relaxed it. r²SCAN in our DFT code at 500 eV (PAW, Γ point, dipole correction) then relaxed it for up to 12 steps, towards 0.12 eV/Å. Atoms tagged 0 stayed where the potentials put them, and those tagged 2 moved as one body. The undoped stacks' and crystalline oxides' values were calculated beforehand in our DFT code, with the same PAW files. A threshold shift is the vacuum step of a blank, which is the same stack with a layer of HfO₂, less this stack's. The learned potential is poor for open 4f shells, so it melted Y in place of Dy, and only the DFT relaxation tells the two apart. There Dy is trivalent, with its 4f electrons held in the core, so their levels are left out of the gap.", "check_against_measurements": "This method missed its check: for six elements, differences between mean shifts were 0.32 V off, where 0.25 was allowed and predicting no change gives 0.44. That supports a large change's direction, and not its size. The other quantities are unchecked. Measured with Dy alone, in other stacks: about −0.25 V from a 1 nm cap, of which an unknown share reached the interface (Van Elshocht et al., Journal of Vacuum Science and Technology B 27, 209, 2009).", "limits": "There is no silicon channel, gate metal or fixed charge, and the layer was put at the interface by hand. The potentials have no explicit long-range electrostatics. PET-MAD's energies favour large dipoles more than r²SCAN's do, so it probably exaggerates differences between layers. The slab's free faces can set its gap. The melt's height is fixed by an assumed volume for each oxide, which the added thickness mostly repeats.", "note": "This is one small glass. Its step scatters from glass to glass by 0.6 to 1.2 V, depending on the layer, so only the mean of many is a prediction. A state's shares are as our DFT code divides it among the atoms, and another division would give other shares.", "caution": "Some of these results are doubtful; see the notes after them.", "zero_of_the_shifts": "The blank only adds HfO₂ to HfO₂, which should shift nothing, yet its vacuum step lies 0.26 ± 0.05 V from that of the stack with no layer, for an unknown cause. So the zero of these shifts is unsure by about that much, and those from the blank were mostly more negative than the measured ones.", "threshold_shift_of_all_cells_V": {"mean": -0.62, "standard_error": 0.06, "cells": 127, "mean_from_the_stack_with_no_layer": -0.359}, "r2SCAN": {"vacuum_step_hafnia_less_silica_eV": -0.476, "slab_gap_eV": 4.302, "highest_filled_state_shares": {"O": 0.94, "Si": 0.01, "Hf": 0.02, "La": 0.02, "Dy": 0.0}, "lowest_empty_state_shares": {"O": 0.66, "Si": 0.2, "Hf": 0.0, "La": 0.06, "Dy": 0.08}, "threshold_shift_V": -0.947, "largest_force_left_eV_per_angstrom": 0.097, "dopants": {"Dy": {"effective_coordination_number": 4.64, "oxygen_bond_angstrom": 2.206, "share_of_its_oxygens_on_Si": 0.8, "share_of_its_oxygens_on_Hf": 0.3}, "La": {"effective_coordination_number": 5.24, "oxygen_bond_angstrom": 2.427, "share_of_its_oxygens_on_Si": 0.48, "share_of_its_oxygens_on_Hf": 0.72}}, "Si_O_Si_bridges": 37, "oxygens_on_one_Si": 22, "O_O_bonds": 0}, "structure_from_the_learned_potentials": {"cell_angstrom": [10.5, 10.5, 30.0], "elements": "O O Si O O O O O O Si Si O Si Si Si O O O Si O O O Si O O O Si Si O O Si O O O Si O Si O O Si O O O O O Si O Si O Si Si O O Si Si Si O O O O O Si O O O O Si Si O O O O Hf Hf O Hf O O Hf O Hf O O Hf Hf O Hf O Hf O O O O O O Hf O O O O O Hf O Hf O O Hf Hf O O Hf O O O O O O O O O Hf O O O O Hf O O Hf Hf Hf O O Hf O Hf Hf O O O O O Hf O La O O O La O O O O O O La O Dy La Dy O La O La", "tags": "10000100011111010100010000011110100100011101110110011100100100010010101011121212111122212122221111112211112121212221212212112212111122222222112211111111111111111111", "positions_angstrom": [[5.09, 4.171, 10.407], [2.27, 1.735, 8.666], [4.449, 5.534, 6.468], [8.019, 7.15, 5.476], [8.524, 3.012, 6.7], [9.676, 5.923, 10.39], [5.318, 6.712, 5.727], [0.569, 9.319, 8.916], [6.514, 10.289, 7.966], [2.873, 0.792, 9.835], [1.489, 9.964, 12.283], [5.859, 8.706, 10.053], [7.468, 1.732, 15.561], [6.805, 7.194, 19.843], [6.81, 8.898, 8.783], [4.404, 6.732, 14.558], [5.598, 1.404, 6.103], [8.355, 9.038, 9.438], [6.651, 0.181, 6.368], [6.735, 7.722, 7.673], [9.37, 0.597, 8.119], [2.966, 10.01, 16.334], [8.494, 4.187, 7.813], [1.124, 5.967, 8.591], [9.398, 8.479, 7.166], [2.342, 7.92, 7.444], [1.857, 1.486, 7.078], [0.094, 4.945, 9.528], [4.061, 1.627, 10.512], [1.32, 8.43, 11.753], [6.687, 1.395, 12.538], [7.057, 4.287, 8.513], [7.637, 3.362, 15.451], [2.818, 5.676, 6.374], [5.484, 4.293, 8.858], [1.028, 4.025, 10.528], [4.62, 2.615, 6.601], [8.17, 0.663, 5.931], [8.886, 5.684, 7.396], [6.046, 8.879, 11.667], [10.497, 10.465, 12.676], [6.07, 10.46, 12.04], [1.88, 10.378, 6.846], [4.936, 8.102, 12.535], [8.847, 0.989, 15.83], [1.568, 4.221, 12.112], [4.791, 5.529, 8.063], [1.539, 4.062, 17.294], [7.358, 8.095, 12.213], [1.972, 9.331, 8.079], [1.638, 6.504, 7.125], [6.406, 8.796, 15.164], [4.86, 10.387, 18.796], [6.509, 4.486, 15.035], [9.27, 1.555, 6.796], [6.573, 7.714, 6.054], [1.442, 5.714, 12.717], [0.367, 1.914, 6.519], [4.869, 4.063, 5.868], [5.504, 2.504, 12.394], [4.868, 2.918, 8.202], [9.285, 6.987, 6.514], [3.149, 9.836, 9.071], [1.454, 5.151, 18.61], [9.59, 3.572, 8.841], [6.321, 9.27, 5.581], [4.41, 3.006, 11.334], [9.541, 9.507, 8.422], [1.741, 0.583, 11.01], [3.066, 2.214, 6.281], [2.048, 2.614, 17.826], [0.346, 6.641, 6.123], [3.204, 1.35, 19.07], [8.694, 4.149, 20.292], [10.326, 3.036, 20.017], [3.207, 0.667, 22.987], [6.637, 0.411, 20.763], [8.457, 9.758, 22.508], [4.916, 9.348, 20.494], [6.706, 7.354, 24.522], [8.52, 9.67, 20.393], [7.244, 2.91, 19.67], [10.296, 5.621, 20.84], [4.266, 5.604, 16.255], [10.206, 5.914, 22.998], [3.203, 4.54, 24.472], [8.46, 3.25, 24.095], [3.287, 0.324, 20.876], [4.958, 8.501, 24.093], [5.034, 3.911, 15.364], [1.458, 7.03, 22.706], [4.955, 1.785, 22.702], [4.957, 7.033, 22.704], [3.205, 9.791, 24.455], [3.345, 7.32, 17.112], [6.487, 1.222, 18.767], [3.157, 8.334, 20.51], [8.023, 7.676, 18.853], [8.286, 0.129, 18.619], [5.268, 7.484, 19.341], [10.205, 7.353, 24.521], [3.207, 5.914, 22.998], [0.058, 9.746, 16.777], [1.426, 4.171, 20.476], [10.144, 7.058, 16.937], [3.065, 5.597, 20.791], [6.706, 5.917, 22.996], [1.334, 9.402, 20.372], [10.211, 2.1, 24.515], [1.554, 0.147, 18.861], [8.457, 8.504, 24.093], [4.857, 2.403, 18.614], [8.462, 4.509, 22.516], [1.461, 1.784, 22.696], [1.452, 9.756, 22.508], [1.423, 7.866, 18.761], [6.709, 9.796, 24.465], [4.337, 5.239, 18.273], [4.962, 9.757, 22.509], [10.212, 4.542, 24.473], [1.674, 8.557, 16.664], [3.207, 2.097, 24.522], [6.791, 5.14, 13.575], [6.478, 5.91, 15.919], [4.952, 4.506, 22.516], [4.956, 3.25, 24.097], [8.064, 1.784, 11.86], [6.707, 4.543, 24.466], [3.228, 6.807, 19.074], [6.412, 7.121, 14.011], [10.03, 6.742, 18.925], [6.835, 8.412, 20.932], [8.455, 7.033, 22.704], [10.209, 0.665, 22.989], [6.707, 2.103, 24.518], [1.457, 8.5, 24.093], [6.707, 0.668, 22.99], [3.209, 7.35, 24.524], [10.206, 9.794, 24.464], [8.458, 1.784, 22.702], [1.426, 7.586, 14.919], [2.915, 2.875, 20.376], [1.46, 3.249, 24.094], [1.457, 4.505, 22.513], [10.459, 5.637, 15.121], [0.584, 3.245, 12.937], [6.397, 1.188, 16.67], [3.112, 3.665, 12.039], [4.652, 10.313, 15.058], [8.872, 5.151, 18.682], [0.071, 3.781, 16.69], [10.046, 8.318, 20.316], [2.352, 4.827, 16.12], [8.773, 7.197, 14.29], [10.176, 0.272, 20.893], [5.032, 4.081, 20.119], [6.926, 5.763, 20.649], [2.82, 7.488, 13.223], [9.621, 7.559, 12.014], [10.16, 1.829, 11.653], [6.759, 1.206, 14.162], [10.302, 1.384, 17.691], [2.745, 9.892, 13.296], [8.565, 8.835, 16.233]]}, "structure_after_r2SCAN": {"cell_angstrom": [10.5, 10.5, 30.0], "elements": "O O Si O O O O O O Si Si O Si Si Si O O O Si O O O Si O O O Si Si O O Si O O O Si O Si O O Si O O O O O Si O Si O Si Si O O Si Si Si O O O O O Si O O O O Si Si O O O O Hf Hf O Hf O O Hf O Hf O O Hf Hf O Hf O Hf O O O O O O Hf O O O O O Hf O Hf O O Hf Hf O O Hf O O O O O O O O O Hf O O O O Hf O O Hf Hf Hf O O Hf O Hf Hf O O O O O Hf O La O O O La O O O O O O La O Dy La Dy O La O La", "tags": "10000100011111010100010000011110100100011101110110011100100100010010101011121212111122212122221111112211112121212221212212112212111122222222112211111111111111111111", "positions_angstrom": [[5.097, 4.176, 10.406], [2.27, 1.735, 8.666], [4.449, 5.534, 6.468], [8.019, 7.15, 5.476], [8.524, 3.012, 6.7], [9.729, 5.843, 10.401], [5.318, 6.712, 5.727], [0.569, 9.319, 8.916], [6.514, 10.289, 7.966], [2.917, 0.794, 9.814], [1.613, 9.901, 12.24], [5.845, 8.573, 10.008], [7.751, 1.504, 15.306], [7.078, 6.729, 19.551], [6.81, 8.898, 8.783], [4.589, 6.38, 14.23], [5.598, 1.404, 6.103], [8.349, 9.049, 9.427], [6.651, 0.181, 6.368], [6.735, 7.722, 7.673], [9.37, 0.597, 8.119], [3.232, 9.669, 16.161], [8.494, 4.187, 7.813], [1.124, 5.967, 8.591], [9.398, 8.479, 7.166], [2.342, 7.92, 7.444], [1.857, 1.486, 7.078], [0.126, 4.886, 9.517], [4.155, 1.586, 10.436], [1.461, 8.4, 11.639], [6.862, 1.325, 12.336], [7.057, 4.287, 8.513], [7.906, 3.139, 15.166], [2.818, 5.676, 6.374], [5.484, 4.293, 8.858], [1.111, 3.936, 10.447], [4.62, 2.615, 6.601], [8.17, 0.663, 5.931], [8.886, 5.684, 7.396], [6.173, 8.825, 11.592], [10.622, 10.394, 12.657], [6.29, 10.426, 11.74], [1.88, 10.378, 6.846], [5.075, 8.211, 12.589], [9.145, 0.798, 15.556], [1.681, 4.155, 12.008], [4.791, 5.529, 8.063], [1.812, 3.637, 16.981], [7.46, 7.966, 12.072], [1.972, 9.331, 8.079], [1.638, 6.504, 7.125], [6.608, 8.506, 15.044], [5.171, 9.928, 18.49], [6.754, 4.238, 14.747], [9.27, 1.555, 6.796], [6.573, 7.714, 6.054], [1.603, 5.671, 12.519], [0.367, 1.914, 6.519], [4.869, 4.063, 5.868], [5.66, 2.419, 12.283], [4.868, 2.918, 8.202], [9.285, 6.987, 6.514], [3.149, 9.836, 9.071], [1.728, 4.701, 18.31], [9.59, 3.572, 8.841], [6.321, 9.27, 5.581], [4.508, 2.933, 11.3], [9.541, 9.507, 8.422], [1.822, 0.585, 11.011], [3.066, 2.214, 6.281], [2.35, 2.187, 17.488], [0.346, 6.641, 6.123], [3.481, 0.882, 18.751], [8.978, 3.676, 20.012], [10.612, 2.578, 19.705], [3.502, 0.182, 22.684], [6.933, -0.057, 20.472], [8.752, 9.274, 22.205], [5.202, 8.887, 20.19], [7.001, 6.869, 24.218], [8.794, 9.22, 20.104], [7.529, 2.446, 19.397], [10.584, 5.145, 20.546], [4.471, 5.256, 15.944], [10.502, 5.43, 22.695], [3.498, 4.055, 24.169], [8.755, 2.765, 23.792], [3.592, -0.135, 20.562], [5.253, 8.017, 23.789], [5.297, 3.602, 15.035], [1.753, 6.546, 22.403], [5.251, 1.3, 22.398], [5.252, 6.548, 22.4], [3.5, 9.306, 24.152], [3.571, 6.932, 16.842], [6.772, 0.785, 18.494], [3.443, 7.881, 20.22], [8.283, 7.194, 18.544], [8.535, -0.361, 18.292], [5.545, 7.012, 19.054], [10.5, 6.868, 24.218], [3.502, 5.429, 22.695], [0.265, 9.376, 16.491], [1.722, 3.707, 20.172], [10.407, 6.658, 16.706], [3.343, 5.131, 20.49], [7.001, 5.432, 22.692], [1.603, 8.935, 20.081], [10.506, 1.615, 24.212], [1.839, -0.342, 18.552], [8.752, 8.019, 23.79], [5.13, 1.941, 18.333], [8.757, 4.024, 22.212], [1.756, 1.299, 22.393], [1.748, 9.271, 22.205], [1.675, 7.413, 18.526], [7.004, 9.311, 24.161], [4.564, 4.803, 17.945], [5.258, 9.272, 22.206], [10.507, 4.058, 24.169], [1.905, 8.232, 16.494], [3.502, 1.612, 24.218], [7.04, 4.945, 13.317], [6.667, 5.631, 15.68], [5.248, 4.022, 22.213], [5.252, 2.765, 23.793], [8.212, 1.774, 11.642], [7.003, 4.058, 24.163], [3.488, 6.364, 18.788], [6.573, 6.903, 13.821], [10.293, 6.264, 18.663], [7.125, 7.942, 20.639], [8.751, 6.548, 22.401], [10.504, 0.18, 22.685], [7.002, 1.618, 24.214], [1.752, 8.015, 23.79], [7.002, 0.183, 22.686], [3.505, 6.866, 24.221], [10.502, 9.309, 24.16], [8.754, 1.299, 22.398], [1.644, 7.335, 14.729], [3.185, 2.403, 20.054], [1.755, 2.764, 23.791], [1.752, 4.02, 22.21], [10.688, 5.27, 14.878], [0.655, 3.282, 12.91], [6.7, 0.93, 16.412], [3.183, 3.51, 12.022], [4.9, 10.095, 14.885], [9.138, 4.676, 18.402], [0.335, 3.373, 16.4], [10.294, 7.856, 20.032], [2.586, 4.432, 15.798], [8.968, 6.953, 14.116], [10.456, -0.19, 20.578], [5.3, 3.652, 19.79], [7.216, 5.301, 20.355], [2.98, 7.388, 13.066], [9.775, 7.492, 11.993], [10.293, 1.769, 11.664], [7.015, 0.988, 13.921], [10.569, 1.005, 17.41], [2.878, 9.818, 13.219], [8.74, 8.43, 16.144]]}, "notes_on_the_results": {"known_limit": "Where our DFT code holds a lanthanide's 4f shell in the core, it uses pslibrary's PAW files with an added f projector. That projector was set by agreement with VASP, so a repeat in VASP isn't wholly independent. "}, "run_times": ["melt and quench of 2 cells with the learned potential PET-MAD, 64 runs (164 atoms): 2,838 to 6,521 s each on 4 vCPUs (AMD EPYC, Intel Xeon).", "r²SCAN relaxation in our DFT code, 127 runs (164 atoms): 148 to 838 s each on 16 vCPUs (AMD EPYC, Intel Xeon).", "HSE06 single point in our DFT code, 4 runs (164 atoms): 502 to 893 s each on 16 vCPUs (AMD EPYC, Intel Xeon)."]}